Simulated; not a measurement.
{"formula": "C2H4N6O2", "space_group": "C2/c", "property": "electric field gradients and quadrupole couplings", "method": {"name": "r²SCAN+rVV10", "program": "dft", "known_error": "In our tests on 74 crystals, 83 quadrupole couplings of various elements lay typically 10% from the measured ones, and within 25% four times in five, though small ones can be far off."}, "notes": ["The gradients are for atoms at rest. Vzz is the tensor's principal value of largest size. A coupling is the size of eQVzz/h, for the isotope's tabulated quadrupole moment Q (Stone, IAEA, INDC(NDS)-0833, 2021). A site's number counts its element's sites in the structure's order.", "Our tests had no ²H, and no ¹⁴N in a molecule. Where water or a CH₃, NH₃ or NH₄ group turns, a measured coupling is an average, and can be far smaller.", "The remaining notes are on the crystal's structure and ground state.", "In a crystal of molecules, the gap in r²SCAN+rVV10 was typically 35 to 45% narrower than by G₀W₀ in our tests."], "caution": "Some of these results are doubtful; see the notes after them.", "structure": {"cell": {"a": 12.664, "b": 4.727, "c": 17.989, "beta": 100.02}, "sites": [["C", "8f", 0.0988, 0.2479, 0.0829], ["C", "8f", 0.1875, 0.379, 0.1269], ["H", "8f", 0.033, 0.4683, 0.3967], ["H", "8f", 0.0559, 0.2046, 0.4669], ["H", "8f", 0.0908, 0.0456, 0.8692], ["H", "8f", 0.1107, 0.2661, 0.8017], ["O", "8f", 0.1046, 0.3148, 0.6915], ["O", "8f", 0.2205, 0.2086, 0.2964], ["N", "8f", 0.0057, 0.297, 0.4227], ["N", "8f", 0.1174, 0.2433, 0.859], ["N", "8f", 0.1387, 0.0396, 0.043], ["N", "8f", 0.1921, 0.3977, 0.6766], ["N", "8f", 0.225, 0.2626, 0.8903], ["N", "8f", 0.244, 0.0353, 0.0607]], "relaxed_in": "r²SCAN+rVV10", "starting_structure": "a measured one from the Crystallography Open Database"}, "values": {"sites": {"C1": {"Vzz_1e21_V_per_m2": 1.92, "asymmetry": 0.28}, "C2": {"Vzz_1e21_V_per_m2": 2.85, "asymmetry": 0.79}, "H1": {"Vzz_1e21_V_per_m2": 2.91, "asymmetry": 0.16, "isotope": "2H", "quadrupole_coupling_size_MHz": 0.201, "highest_NQR_line_MHz": 0.159}, "H2": {"Vzz_1e21_V_per_m2": 2.92, "asymmetry": 0.18, "isotope": "2H", "quadrupole_coupling_size_MHz": 0.202, "highest_NQR_line_MHz": 0.16}, "H3": {"Vzz_1e21_V_per_m2": 3.3, "asymmetry": 0.19, "isotope": "2H", "quadrupole_coupling_size_MHz": 0.228, "highest_NQR_line_MHz": 0.182}, "H4": {"Vzz_1e21_V_per_m2": 3.1, "asymmetry": 0.2, "isotope": "2H", "quadrupole_coupling_size_MHz": 0.214, "highest_NQR_line_MHz": 0.172}, "O1": {"Vzz_1e21_V_per_m2": -20.5, "asymmetry": 0.99, "isotope": "17O", "quadrupole_coupling_size_MHz": 12.7, "highest_NQR_line_MHz": 3.37}, "O2": {"Vzz_1e21_V_per_m2": -21.0, "asymmetry": 0.89, "isotope": "17O", "quadrupole_coupling_size_MHz": 13.0, "highest_NQR_line_MHz": 3.51}, "N1": {"Vzz_1e21_V_per_m2": -6.32, "asymmetry": 0.61, "Vzz_axis": "at 83° to the line to its nearest atom, an H", "isotope": "14N", "quadrupole_coupling_size_MHz": 3.12, "highest_NQR_line_MHz": 2.82}, "N2": {"Vzz_1e21_V_per_m2": -12.2, "asymmetry": 0.92, "Vzz_axis": "at 62° to the line to its nearest atom, an H", "isotope": "14N", "quadrupole_coupling_size_MHz": 6.02, "highest_NQR_line_MHz": 5.89}, "N3": {"Vzz_1e21_V_per_m2": -7.19, "asymmetry": 0.89, "Vzz_axis": "at 65° to its shortest bond (to N)", "isotope": "14N", "quadrupole_coupling_size_MHz": 3.55, "highest_NQR_line_MHz": 3.46}, "N4": {"Vzz_1e21_V_per_m2": 1.61, "asymmetry": 0.33, "Vzz_axis": "at 30° to its shortest bond (to O)", "isotope": "14N", "quadrupole_coupling_size_MHz": 0.796, "highest_NQR_line_MHz": 0.662}, "N5": {"Vzz_1e21_V_per_m2": -8.06, "asymmetry": 0.18, "Vzz_axis": "at 88° to its shortest bond (to N)", "isotope": "14N", "quadrupole_coupling_size_MHz": 3.98, "highest_NQR_line_MHz": 3.17}, "N6": {"Vzz_1e21_V_per_m2": -9.18, "asymmetry": 0.5, "Vzz_axis": "at 48° to its shortest bond (to N)", "isotope": "14N", "quadrupole_coupling_size_MHz": 4.54, "highest_NQR_line_MHz": 3.97}}}, "ground_state": {"method": "r²SCAN+rVV10", "program": "dft", "energy_above_hull_meV_per_atom": 500, "magnetic_order": "none"}, "notes_on_the_results": {"notes": ["By Löwdin's projections, N2's p orbital along the axis of Vzz holds 1.74 electrons, and the two across it 1.16 each on average; N5's p orbital along the axis of Vzz holds 1.45 electrons, and the two across it 1.09 each on average; N6's p orbital along the axis of Vzz holds 1.47 electrons, and the two across it 1.04 each on average. These counts move charge from anions to cations, so they compare only between sites with like neighbours, and to about 0.03 electron. In our tests such counts followed large changes of a gradient, but not always those of about 10%.", "Where the asymmetry is near 1, Vzz's sign and axis say little.", "The remaining notes are on the crystal's structure and ground state.", "Another structure of this formula, a measured one (COD 7124690) in space group P2_1, made of separate C₂H₄O₂N₆ molecules whose atoms are bonded differently, lies 28 meV per atom below the crystal."]}, "run_times": {"this_property": ["r²SCAN+rVV10 single point with electric field gradients (56 atoms, 96 k-points): 27 s on 16 vCPUs (Intel Xeon).", "r²SCAN+rVV10 single point (56 atoms, 96 k-points): 33 s on 16 vCPUs (AMD EPYC).", "Together these used 16 vCPU-minutes."]}}